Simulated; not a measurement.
{"formula": "GdTa3O9", "space_group": "C2/m", "property": "magnetic ground state among collinear orders", "method": {"name": "r²SCAN", "program": "dft", "known_error": "On compounds whose moments are Gd's in our tests, it told rightly whether a magnet has a net moment or is an antiferromagnet in 74 of 88, and gave a net moment to 14 of the 68 antiferromagnets. Its competing phases and elements may have used one too. Put on one zero, their energies agreed within 0.13 meV per atom in nine of ten, but about one magnetic run in fifty ended in another state."}, "notes": ["The moments are spins alone, and a site's is that within a sphere whose radius is about 0.4 of its atom's shortest bond.", "The values with spin–orbit coupling rest on a further run, with no atom moved and the spins started along c. All the others leave it out.", "The gap in r²SCAN is typically 20 to 30% too narrow, by our tests."], "caution": "Some of these results are doubtful; see the notes after them.", "structure": {"cell": {"a": 12.458, "b": 7.551, "c": 6.496, "beta": 94.52}, "sites": [["Gd", "4i", 0.2324, 0, 0.5532], ["Ta", "4e", 0.25, 0.25, 0], ["Ta", "8j", 0.034, 0.2478, 0.2634], ["O", "4i", 0.0417, 0, 0.211], ["O", "4i", 0.2274, 0, 0.9182], ["O", "4i", 0.4265, 0, 0.689], ["O", "8j", 0.0901, 0.214, 0.5697], ["O", "8j", 0.0917, 0.2895, 0.953], ["O", "8j", 0.2086, 0.2129, 0.2823]], "relaxed_in": "r²SCAN", "starting_structure": "a calculated one from the Alexandria database"}, "values": {"magnetic_order": "antiferromagnetic", "kind_of_order_is_decided_in_this_method": true, "net_moment_μB_per_formula_unit": 0.0, "site_moments_μB": {"Gd": [6.89, -6.89]}, "with_spin_orbit": {"sizes_of_spin_moments_μB": {"Gd": 6.86}}, "without_it_on_the_same_k_points": {"sizes_of_spin_moments_μB": {"Gd": 6.89}}, "list_of_orders": [{"order": "the ground state's order (spins opposed in all of the Gd–Gd pairs at 3.87 Å, all at 5.78 Å and none at 6.50 Å)", "energy_meV_per_magnetic_atom": -0.5}, {"order": "spins opposed in all of the Gd–Gd pairs at 3.87 Å, all at 5.78 Å and all at 6.50 Å", "energy_meV_per_magnetic_atom": -0.5}, {"order": "spins opposed in all of the Gd–Gd pairs at 3.87 Å, none at 5.78 Å and none at 6.50 Å", "energy_meV_per_magnetic_atom": -0.5}, {"order": "spins opposed in all of the Gd–Gd pairs at 3.87 Å, none at 5.78 Å and all at 6.50 Å", "energy_meV_per_magnetic_atom": -0.5}, {"order": "parallel spins", "energy_meV_per_magnetic_atom": 0}]}, "ground_state": {"method": "r²SCAN", "program": "dft", "energy_above_hull_meV_per_atom": 14}, "notes_on_the_results": {"notes": ["By their coarse meshes of k-points, the list's energies can be several meV off.", "The lowest orders that were compared lie within 1 meV per magnetic atom of each other, so in this method the crystal would order only below about 10 K, if at all, unless other pairs of spins couple more strongly.", "The crystal lies 14 meV per atom above another structure of this formula, one from the Materials Project in space group P2_1/m.", "Spins are opposed in all of the Gd–Gd pairs at 3.87 Å. The spins form alternating (110) layers, 3.0 to 3.5 Å apart.", "This is the lowest state found from 12 collinear starts. The list's distances and energies, per Gd, are from rougher runs with fewer k-points, on the structure relaxed from parallel spins. With the full k-points, and relaxed only where that promised a gain, this state lies 0.5 meV per Gd below parallel spins. Relaxing this order promised next to no gain, so its structure is the one to which the parallel start relaxed. The list leaves out further states, from −0.3 up."]}}